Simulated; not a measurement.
{"formula": "MgZnS2", "space_group": "Pmc2_1", "property": "point defect", "of": {"defect": "Zn vacancy"}, "method": {"name": "HSE06 supercell at one k-point, with the atoms held where r²SCAN left them after a search in PBEsol, and corrected for its size", "program": "VASP 6.6.1, with our DFT code for the band gap and the permittivities, and pydefect 0.10.1 for the correction", "known_error": "This sort of defect wasn't checked systematically, but donors' levels deeper than 0.1 eV were 0.3 eV from measured ones on average, and anion vacancies' 0.5 eV; it binds localised holes less deeply than our study in r²SCAN, by up to 2 eV in the widest gaps."}, "notes": ["Charges from +4 to −2 were calculated, in a supercell of 48 atoms whose images lie 10.1 Å apart. There, at one mean-value k-point, away from Γ, VASP relaxed 49 defect structures with PBEsol, and then, with r²SCAN, the best at each charge that the defect held. A relaxation stops, often at its first step in the second functional, once it is predicted to gain under 4 meV more in the first or 8 meV in the second, and that gain is counted. One that runs out of steps may have up to 50 meV left. The size correction (after Kumagai and Oba) uses a static permittivity of 7.1 to 7.6 by axis.", "Only the nearest neighbours are listed, so longer bonds may be left out.", "The remaining notes are on the crystal's structure and ground state.", "The gap in r²SCAN is typically 20 to 30% too narrow, by our tests."], "caution": "Some of these results are doubtful; see the notes after them.", "structure": {"cell": {"a": 3.906, "b": 6.795, "c": 6.368}, "sites": [["Mg", "2a", 0, 0.1708, 0], ["Zn", "2b", 0.5, 0.336, 0.5], ["S", "2a", 0, 0.1737, 0.3853], ["S", "2b", 0.5, 0.3434, 0.8679]], "relaxed_in": "r²SCAN", "starting_structure": "a calculated one from the Alexandria database"}, "values": {"host_band_gap_eV": 3.88, "stable_charges": [3, 2, 0, -2], "further_charges_may_be_stable": true, "transition_levels": [{"charges": "+3/+2", "above_valence_band_eV": 0.21, "below_conduction_band_eV": 3.68}, {"charges": "+2/0", "above_valence_band_eV": 0.87, "below_conduction_band_eV": 3.01}, {"charges": "0/-2", "above_valence_band_eV": 1.5, "below_conduction_band_eV": 2.39}]}, "ground_state": {"method": "r²SCAN", "program": "our DFT code", "energy_above_hull_meV_per_atom": 26, "magnetic_order": "none"}, "notes_on_the_results": {"notes": ["VASP then ran HSE06 on seven of the defect's structures and on the perfect cell, with the atoms held. Those are the states that were stable in r²SCAN or might become so, and the hybrid hasn't tested any other charge. The valence-band top is the perfect cell's highest level, moved by r²SCAN's step from its k-point to the true top, and the gap of 3.9 eV is HSE06's by our DFT code.", "As the Fermi level rises through the gap, the defect's charge goes from +3 to +2, then 0, then −2. (+3/+2) lies 0.21 eV above the valence-band top and 3.68 eV below the conduction-band bottom. (+2/0) lies 0.87 eV above the valence-band top and 3.01 eV below the conduction-band bottom. It takes more than one electron at once, and there the charge +1 lies at most 0.87 eV higher (which is what a free hole adds to the charge of 0), so the size of any negative U isn't known. (0/−2) lies 1.50 eV above the valence-band top and 2.39 eV below the conduction-band bottom. It takes more than one electron at once, but there the charge −1 lies 0.09 eV higher, so near that a negative U isn't shown.", "Counting from the valence-band top, the study from r²SCAN's energies, in the same gap, has (+3/+2) at 0.29 eV; (+2/0) at 0.80 eV; (0/−1) unsettled at 0.90 eV; (−1/−2) at 1.90 eV. That study's energy at a charge of −1 isn't plain r²SCAN's, whose self-interaction tends to spread a carrier. The trapped hole's energy is taken from its orbital, as calculated in the same structure without that carrier.", "At a charge of −2, its 4 nearest S (at first 2.35 Å away) move by under 0.05 Å on average. At a charge of 0, one S atom nearby moves 1.3 Å towards the site, and then has 1 S at 2.12 Å and 2 Mg at 2.54 to 2.57 Å. At a charge of +2, one S atom nearby moves 2.1 Å, into the empty site, and then has 2 S at 2.09 Å. At a charge of +3, with one unpaired electron and 84% of the atoms' spin on two S, one S atom nearby moves 2.4 Å, into the empty site, and then has 2 S at 2.08 Å.", "With self-interaction taken out, the study in r²SCAN traps a hole 1.90 eV from the valence-band top, at a charge of −1. Methods can differ by half an eV or more on such a carrier, even on one structure.", "At a charge of +4 and +2 at least one starting structure didn't settle, or rearranged the whole cell, and is left out. At a charge of 0 or above, the vacancy's holes can bond the anions around it in many ways. So further starting structures brought those anions together, or moved one towards the empty site. The most promising new structures, if any, were also relaxed in r²SCAN, and count where it finds them clearly lower. A still lower one isn't ruled out. That near the valence-band top, and at so high a charge, (+3/+2) may not lie in the gap at all, given the error of the correction for the cell's size.", "HSE06 often makes so wide a gap too narrow, by a few tenths of an eV or, in the widest, by over 2 eV, so levels may lie further from one edge or both than is given, and one just inside the true gap may be missed."]}, "run_times": {"this_property": ["Our DFT code, r²SCAN single point (8 atoms, 54 k-points): 7 s on 4 vCPUs (AMD EPYC).", "Our DFT code, HSE06 single point with band energies (8 atoms, 45 k-points, bands at 1 k-point): 25 s on 16 vCPUs (AMD EPYC).", "Our DFT code, r²SCAN single point with band energies (8 atoms, 128 k-points, bands at 4 k-points): 10 s on 4 vCPUs (AMD EPYC).", "Our DFT code, r²SCAN DFPT Γ-point phonons, permittivity and Born charges with their ground state (8 atoms, 54 k-points, further k-points of its own for the field's response): 44 s on 16 vCPUs (Intel Xeon).", "pydefect, finite-size charge corrections, 59 runs: 1 to 4 s each on 4 vCPUs (AMD EPYC), summing to 2.7 min.", "Its runs, timed or not, include those on the perfect crystal, and the semilocal search for the defect's structures."]}}